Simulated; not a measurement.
{"formula": "UPuCl6", "space_group": "R-3", "property": "magnetic ground state among collinear orders", "method": {"name": "r²SCAN+U (U = 1 eV on uranium)", "program": "dft", "known_error": "On oxides and halides of Ce and uranium we have tested it on only two measured magnets, which are too few to give its error."}, "notes": ["The moments are spins alone, and a site's is that within a sphere whose radius is about 0.4 of its atom's shortest bond.", "The values with spin–orbit coupling rest on a further run, with no atom moved and the spins started along c. All the others leave it out. A small change in an actinide's spin doesn't show that the coupling matters little.", "A partly filled 5f shell has several states in r²SCAN, and a calculation can end in one that is up to 0.1 eV per atom above the lowest, with another gap and another ranking of the magnetic orders.", "The moments on uranium and plutonium are the spins alone, without the orbital moment, which opposes the spin and is usually as large or larger. The real moments on uranium and plutonium, and their order, may be quite different, or they may vanish. With five 5f electrons plutonium's real moment is about 1 μB at most, and with six it is zero, so a larger spin here doesn't mean a larger real moment.", "r²SCAN puts the filled 5f levels of plutonium too high and the empty ones too low, so the real gap may be much wider than r²SCAN's, as it was by 1.5 to 2 eV in our tests of three dioxides."], "caution": "Some of these results are doubtful; see the notes after them.", "structure": {"cell": {"a": 6.707, "c": 19.327}, "sites": [["U", "3a", 0, 0, 0], ["Pu", "3b", 0, 0, 0.5], ["Cl", "18f", -0.0039, 0.3313, 0.7499]], "relaxed_in": "r²SCAN+U (U = 1 eV on uranium)", "starting_structure": "a calculated one from the Alexandria database"}, "values": {"magnetic_order": "ferromagnetic", "kind_of_order_is_decided_in_this_method": true, "net_moment_μB_per_formula_unit": 8.0, "magnetisation_T": 0.37, "site_moments_μB": {"U": 2.68, "Pu": 4.76}, "with_spin_orbit": {"sizes_of_spin_moments_μB": {"U": 2.58, "Pu": 4.6}, "net_spin_moment_μB_per_formula_unit": 7.75}, "without_it_on_the_same_k_points": {"sizes_of_spin_moments_μB": {"U": 2.68, "Pu": 4.76}, "net_spin_moment_μB_per_formula_unit": 8.0}}, "ground_state": {"method": "r²SCAN+U", "program": "dft", "energy_above_hull_meV_per_atom": 72}, "notes_on_the_results": {"notes": ["By their coarse meshes of k-points, the list's energies can be several meV off.", "This is the lowest state found from 13 collinear starts. The list's distances and energies, per U or Pu atom, are from rougher runs with fewer k-points, on the structure relaxed from parallel spins. With the full k-points, and relaxed only where that promised a gain, the best other state of short period (spins opposed in none of the Pu–U pairs at 5.03 Å, all at 5.06 Å and 2/3 of U–U at 6.71 Å) lies 3.7 meV per U or Pu atom higher. An order that turns over less often, as with two layers up and two down, or unevenly, as with one spin in four, lies closer to parallel spins, at +2.9 meV per U or Pu atom with the full k-points, but isn't counted as the best other state. The list leaves out further states, from +6.3 up.", "In its magnetic order, a distortion strains the crystal by up to 0.5% and shifts atoms by up to 0.01 Å, which is averaged out in the structure that is given. Before that averaging, Pu has 6 Cl (4 at 2.73 and 2 at 2.76 Å).", "The electrons with a U may settle in several states, and this is the lowest that a search found in this cell. A run that starts from free atoms' orbitals, with high parallel spins, ends instead in a metal. That lies 74 meV per atom above the lowest state that a search of the orbitals finds, with both on a starting guess that a learned potential had relaxed and DFT hadn't."]}}